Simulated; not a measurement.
{"series": "Capture at the levels of Y_C in diamond", "what_changes": "the charge", "about": "These values are gathered from the members' own records, and the series may have further members that aren't given here. A pair of members is compared in the methods that have both. The methods disagree on it if two put it in opposite orders, each by more than any stated margin, and it's otherwise too close to tell if one is within that margin. Signs are counted likewise. A percentage is null where the mean size is within the margin. Agreement between methods doesn't show that they're right.", "quantities": [{"quantity": "the level above the valence band, in eV", "methods_and_checks": ["DFT, in supercells of 120 to 224 sites, with the screened hybrid HSE06, r²SCAN with 1/ε∞ of exact exchange (DD-r²SCAN), the middle-range hybrid HISS and plain r²SCAN. Each has its own band edges and its own curves, along the line between the two charges' minima. A small v is a vacancy. HSE06's levels passed their lab check, missing 55 measured ones, mostly in Si, Ge and GaN, by 0.13 eV on average (10% of the gap), while HISS's and r²SCAN's failed it. HSE06's differences within a host missed by 0.14 eV, nearly their own mean size, its only three in oxides were about 0.4 eV too shallow, and no gate oxide or silicon nitride was checked."], "members": [{"member": "(+2/+1)", "note": "Its own record has further notes. It's outside the gap in r²SCAN.", "HSE06": 0.2, "DD-r²SCAN": 0.39, "HISS": 0.54, "r²SCAN": -0.21}, {"member": "(+1/0)", "note": "Its own record has further notes.", "HSE06": 1.17, "DD-r²SCAN": 1.39, "HISS": 1.62, "r²SCAN": 0.72}, {"member": "(0/-1)", "note": "Its own record has further notes.", "HSE06": 2.37, "DD-r²SCAN": 2.5, "HISS": 2.68, "r²SCAN": 1.91}], "agreement": {"margin": 0.03, "all methods": {"on_each_member's_sign": {"agree": 2}, "on_each_pair's_order": {"agree": 3, "disagree": 0}}, "DD-r²SCAN against HSE06": {"on_each_member's_sign": {"agree": 3, "disagree": 0}, "on_each_pair's_order": {"agree": 3, "disagree": 0}, "mean_difference": 0.18, "mean_absolute_difference_as_percent_of_the_mean_size": 14.4, "mean_absolute_difference_in_changes_between_members_as_percent_of_their_mean_size": 4.1}, "HISS against HSE06": {"on_each_member's_sign": {"agree": 3, "disagree": 0}, "on_each_pair's_order": {"agree": 3, "disagree": 0}, "mean_difference": 0.367, "mean_absolute_difference_as_percent_of_the_mean_size": 29.4, "mean_absolute_difference_in_changes_between_members_as_percent_of_their_mean_size": 6.5}, "r²SCAN against HSE06": {"on_each_member's_sign": {"agree": 2}, "on_each_pair's_order": {"agree": 3, "disagree": 0}, "mean_difference": -0.44, "mean_absolute_difference_as_percent_of_the_mean_size": 35.3, "mean_absolute_difference_in_changes_between_members_as_percent_of_their_mean_size": 2.3}}}, {"quantity": "the mean of the two charges' relaxation energies, in eV", "methods_and_checks": ["DFT, in supercells of 120 to 224 sites, with the screened hybrid HSE06, r²SCAN with 1/ε∞ of exact exchange (DD-r²SCAN), the middle-range hybrid HISS and plain r²SCAN. Each has its own band edges and its own curves, along the line between the two charges' minima. A small v is a vacancy. These missed their lab check: 20 in HSE06, mostly in GaN, were too large by 0.17 eV on average (53% of their mean), as an offset and not a factor, though changes within a host were good to 28%."], "members": [{"member": "(+2/+1)", "note": "Its own record has further notes. r²SCAN's rests on an extended curve. In HSE06, DD-r²SCAN, HISS and r²SCAN Y_C(+1) changes its electronic state on the way to the conduction band, probably as its remaining hole hops to the carrier's atom.", "HSE06": 0.28, "DD-r²SCAN": 0.31, "HISS": 0.35, "r²SCAN": 0.23}, {"member": "(+1/0)", "note": "Its own record has further notes.", "HSE06": 0.09, "DD-r²SCAN": 0.11, "HISS": 0.12, "r²SCAN": 0.08}, {"member": "(0/-1)", "note": "Its own record has further notes.", "HSE06": 0.43, "DD-r²SCAN": 0.41, "HISS": 0.4, "r²SCAN": 0.4}], "agreement": {"margin": 0.03, "all methods": {"on_each_member's_sign": {"agree": 3, "disagree": 0}, "on_each_pair's_order": {"agree": 3, "disagree": 0}}, "DD-r²SCAN against HSE06": {"on_each_member's_sign": {"agree": 3, "disagree": 0}, "on_each_pair's_order": {"agree": 3, "disagree": 0}, "mean_difference": 0.01, "mean_absolute_difference_as_percent_of_the_mean_size": 8.7, "mean_absolute_difference_in_changes_between_members_as_percent_of_their_mean_size": 14.7}, "HISS against HSE06": {"on_each_member's_sign": {"agree": 3, "disagree": 0}, "on_each_pair's_order": {"agree": 3, "disagree": 0}, "mean_difference": 0.0233, "mean_absolute_difference_as_percent_of_the_mean_size": 16.2, "mean_absolute_difference_in_changes_between_members_as_percent_of_their_mean_size": 29.4}, "r²SCAN against HSE06": {"on_each_member's_sign": {"agree": 3, "disagree": 0}, "on_each_pair's_order": {"agree": 3, "disagree": 0}, "mean_difference": -0.03, "mean_absolute_difference_as_percent_of_the_mean_size": 11.2, "mean_absolute_difference_in_changes_between_members_as_percent_of_their_mean_size": 11.8}}}, {"quantity": "the classical barrier to capturing a hole, in eV, where the level is in the gap and the curves give one under 2.5", "methods_and_checks": ["DFT, in supercells of 120 to 224 sites, with the screened hybrid HSE06, r²SCAN with 1/ε∞ of exact exchange (DD-r²SCAN), the middle-range hybrid HISS and plain r²SCAN. Each has its own band edges and its own curves, along the line between the two charges' minima. A small v is a vacancy. These missed their lab check: half of 16 in HSE06 were 0.12 to 2.3 eV where the measured activation energy is under 0.09, so a high one doesn't show that the real capture is slow."], "members": [{"member": "(+2/+1)", "note": "Its own record has further notes. HSE06's, DD-r²SCAN's and HISS's rest on an extended curve.", "HSE06": 0.02, "DD-r²SCAN": 0.0, "HISS": 0.02}, {"member": "(+1/0)", "note": "Its own record has further notes. HSE06's is over 2.5. r²SCAN's rests on an extended curve."}, {"member": "(0/-1)", "note": "Its own record has further notes. HSE06's is over 2.5."}]}]}